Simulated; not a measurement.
{"series": "A radical breaks one of a surface atom's bonds (the etchant: F; the surface: Si(100)-(2×1), with one F on each dimer atom; the site: 1; the bond: to *SiF (a dimer bond); the atom's end groups: F; the atom's bonds to the solid: 3; the atom that the radical attacks: the reacting one)", "what_changes": "the strain, in %", "about": "These values are gathered from the members' own records, and the series may have further members that aren't given here. A pair of members is compared in the methods that have both. The methods disagree on it if two put it in opposite orders, each by more than any stated margin, and it's otherwise too close to tell if one is within that margin. Signs are counted likewise. A percentage is null where the mean size is within the margin. Agreement between methods doesn't show that they're right.", "quantities": [{"quantity": "the largest rise on the whole way from the reactants to the products, any desorption included, in eV"}, {"quantity": "the reaction energy, in eV", "methods_and_checks": ["Plane-wave PAW DFT on slabs in the DFT code, with no zero-point terms. A learned potential proposed the structures, r²SCAN+rVV10 converged them, and any other method is a single point on those. For five abstractions of H from silanes and germane by H or Br atoms in the gas, whose measured activation energies are 0.03 to 0.22 eV, r²SCAN+rVV10 and HSE06-D3(BJ) gave no barrier, and CCSD(T) on r²SCAN+rVV10's paths was 67% too low, so all missed our mark. The highest step of one atom's removal didn't predict the measured activation energies of eight whole etches of Si and SiO₂, and missed our mark. Three of those, all by halogens or their atoms, had a stage for which no path to a stable product was found, and the other five were off by 0.8 eV on average (about 80%). RPBE has no dispersion term, so can put a state that dispersion binds, as it does a large adsorbed molecule, far too high. The methods' agreement is therefore also counted without it. A value “on a cluster” is a hybrid's on the slab, corrected to the named method on a cluster that is cut from it, and so isn't independent of that hybrid's."], "agreement": {"margin": 0.03, "all methods but CCSD(T) on a cluster and RPBE and ωB97M-V on a cluster": {"on_each_pair's_order": {"agree": 1, "disagree": 0}}, "all methods": {"on_each_pair's_order": {"agree": 1, "disagree": 0}}, "HSE06-D3(BJ) against r²SCAN+rVV10": {"on_each_pair's_order": {"agree": 1, "disagree": 0}, "mean_difference": 0.23, "mean_absolute_difference_as_percent_of_the_mean_size": 5.6}, "rev-vdW-DF2 against r²SCAN+rVV10": {"on_each_pair's_order": {"agree": 1, "disagree": 0}, "mean_difference": -0.075, "mean_absolute_difference_as_percent_of_the_mean_size": 1.8}, "CCSD(T) on a cluster against r²SCAN+rVV10": {"on_each_pair's_order": {"agree": 1, "disagree": 0}, "mean_difference": 0.16, "mean_absolute_difference_as_percent_of_the_mean_size": 3.9}, "RPBE against r²SCAN+rVV10": {"on_each_pair's_order": {"agree": 1, "disagree": 0}, "mean_difference": 0.485, "mean_absolute_difference_as_percent_of_the_mean_size": 11.8}, "ωB97M-V on a cluster against r²SCAN+rVV10": {"on_each_pair's_order": {"agree": 1, "disagree": 0}, "mean_difference": 0.125, "mean_absolute_difference_as_percent_of_the_mean_size": 3.1}}}]}